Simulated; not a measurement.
{"formula": "ZnBeS2", "space_group": "Pna2_1", "property": "surface energy and band edges", "of": {"face": "(1 0 0)", "termination": "ZnBeS2, with ZnBeS2 at 1.03 Å beneath it as cut"}, "method": {"name": "r²SCAN on a slab, with HSE06 for the band edges that are marked so", "program": "dft", "known_error": "In our tests on ten faces, ionisation energies were on average 0.4 eV off in HSE06 and 0.8 in r²SCAN, and up to 1.1 and 1.7 too low (MgO), and seven faces' affinities 0.3 and 0.4 eV off on average, and up to 0.9 and 1.2; the surface energy is untested."}, "notes": ["The band edges are the crystal's own, and leave out the face's states in the gap.", "The cut breaks 4.6 Be–S (2.12 Å) and 4.6 Zn–S (2.32 Å) bonds per nm², for the two new faces together.", "The slab is bare and stoichiometric. A learned potential (PET-OMat) chose its cut and starting positions, from which r²SCAN relaxed it, with its middle held. A reconstruction may have been missed.", "The remaining notes are on the crystal's structure and ground state.", "The gap in r²SCAN is typically 20 to 30% too narrow, by our tests."], "structure": {"cell": {"a": 6.238, "b": 7.251, "c": 5.95}, "sites": [["Zn", "4a", 0.0877, 0.1239, 0], ["Be", "4a", 0.077, 0.6255, 0.0015], ["S", "4a", 0.0669, 0.6096, 0.6447], ["S", "4a", 0.0988, 0.1404, 0.6093]], "relaxed_in": "r²SCAN", "starting_structure": "a calculated one from the Alexandria database", "slab": {"atoms": 48, "thickness_A": 18.7, "surface_cell": {"a": 5.95, "b": 7.25, "gamma": 90.0}}}, "values": {"surface_energy_J_per_m2": 0.55, "ionisation_energy_eV": 6.48, "electron_affinity_eV": 2.45, "ionisation_energy_hse06_eV": 6.88, "electron_affinity_hse06_eV": 2.21, "gap_at_face_eV": 3.78, "empty_surface_states_below_conduction_bottom_eV": 0.25, "tensile_surface_stress_averaged_over_directions_N_per_m": 0.2, "outer_atoms_move_out_from_slab_middle_A": {"S": 0.1, "Be": -0.49, "Zn": -0.43}}, "ground_state": {"method": "r²SCAN", "program": "dft", "energy_above_hull_meV_per_atom": 14, "magnetic_order": "none"}, "run_times": {"this_property": ["The learned potential PET-OMat, first guess at the structure, which DFT may not use (16 atoms): 8 s on 4 vCPUs (AMD EPYC).", "The learned potential PET-OMat, screening and relaxations of candidate slabs, 3 runs (at most 128 atoms): from 55 s (1 face) to 7.1 min (13 faces) on 16 vCPUs (AMD EPYC), summing to 10 min.", "r²SCAN relaxation in a fixed cell, 8 runs (cell with vacuum): from 14 s (32 atoms, 9 k-points, 4 steps) to 38 s (80 atoms, 6 k-points, 4 steps) on 16 vCPUs (AMD EPYC), summing to 3.1 min.", "r²SCAN single point, 11 runs (cell with vacuum): from 12 s (48 atoms, 6 k-points) to 46 s (80 atoms, 12 k-points) on 16 vCPUs (AMD EPYC), summing to 5.0 min.", "r²SCAN single point, 6 runs: from 15 s (16 atoms, 48 k-points) to 41 s (32 atoms, 12 k-points, cell with vacuum) on 4 vCPUs (AMD EPYC), summing to 2.2 min.", "r²SCAN single point with band energies, 4 runs (cell with vacuum): from 51 s (48 atoms, 12 k-points, bands at 29 k-points) to 2.0 min (80 atoms, 12 k-points, bands at 22 k-points) on 16 vCPUs (AMD EPYC), summing to 5.6 min.", "r²SCAN single point with band energies, 2 runs (16 atoms, bands at 1 k-point): 10 s (24 k-points) and 12 s (36 k-points) on 4 vCPUs (AMD EPYC).", "HSE06 single point with band energies (16 atoms, 24 k-points, bands at 3 k-points): 20 s on 16 vCPUs (AMD EPYC).", "HSE06 single point, 4 runs (6 k-points, cell with vacuum): from 31 s (32 atoms) to 96 s (48 atoms) on 16 vCPUs (AMD EPYC), summing to 4.1 min.", "Together these used 7.7 vCPU-hours.", "These runs were for 4 cuts of its faces together."]}}